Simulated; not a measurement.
{"formula": "VFeP", "space_group": "P2_1/m", "property": "orbital make-up of the electronic states", "method": {"name": "r²SCAN, with Löwdin's projections of the states", "program": "our DFT code", "known_error": "In our tests on 61 crystals, our DFT code and VASP agreed within 0.05 eV on a centre and 1 point on a share nine times in ten, but another choice of orbitals often changes a share by 10 to 60% of itself, and typically moves a centre by 0.1 eV, or by 0.3 for an early metal's d and 0.7 for a metal's p."}, "notes": ["Our DFT code projects the states on free atoms' orbitals, made orthogonal by Löwdin's method, and our own script averages over energy, so counts and shares are approximate.", "A shell's centre is the mean energy of the middle 80% of its filled states, over all its element's atoms, and its marks are the means around their 10% and 90% points. Its count includes its share of the bonds, so a formally empty shell has one too.", "Energies are from the Fermi level, and states are counted down to −12 eV, or −17 for V 3d and P 3p. A shell may have gaps between its marks, so its centre is a mean and needn't be a level. Weight in a distant band can pull a mark far out, and the centre too.", "Densities of states are of both spins, and are converged to about 5%, except beside narrow peaks and in dips. Those at the Fermi level are averaged over about 0.1 eV, so beside a steep edge they take in its tail.", "The rest of the states lies in shells that aren't named, such as most elements' outer s, or in no orbital, as between the atoms. Most metals' empty p shells aren't projected on, so their neighbours' counts and shares take in part of that weight.", "The remaining notes are on the crystal's structure and ground state.", "r²SCAN puts the magnetic metals Cr, Fe and Co too low in energy beside many of their compounds, so one that has been made can seem unstable, most of all where that element is among its competing phases.", "r²SCAN can give a metal moments that are too large, or that the real one lacks, and can choose the wrong order."], "caution": "The crystal's structure or ground state is in some doubt; see the notes after the results.", "structure": {"cell": {"a": 5.857, "b": 3.481, "c": 10.12, "beta": 91.19}, "sites": [["V", "2e", 0.0274, 0.25, 0.2088], ["V", "2e", 0.5309, 0.25, 0.117], ["V", "2e", 0.6507, 0.25, 0.4159], ["Fe", "2e", 0.0059, 0.25, 0.5897], ["Fe", "2e", 0.1438, 0.25, 0.9603], ["Fe", "2e", 0.6354, 0.25, 0.707], ["P", "2e", 0.2289, 0.25, 0.4177], ["P", "2e", 0.2606, 0.25, 0.7526], ["P", "2e", 0.768, 0.25, 0.9207]], "relaxed_in": "r²SCAN", "starting_structure": "a calculated one from the Alexandria database"}, "values": {"filled_shells": {"V 3d": {"electrons_per_atom": 4.1, "centre_eV": -2.23, "lower_mark_eV": -5.9, "upper_mark_eV": -0.4}, "Fe 3d": {"electrons_per_atom": 7.0, "centre_eV": -2.24, "lower_mark_eV": -5.2, "upper_mark_eV": -0.6}, "P 3p": {"electrons_per_atom": 3.7, "centre_eV": -5.46, "lower_mark_eV": -7.3, "upper_mark_eV": -3.1}}, "states_at_the_fermi_level_per_eV_per_atom": 0.31, "mean_states_per_eV_per_atom_in_ranges_from_the_fermi_level": {"−1.5 to 0 eV": 0.96, "−0.3 to 0 eV": 0.73, "0 to 0.3 eV": 0.4, "0 to 1.5 eV": 0.89}, "shares_at_the_fermi_level_percent": {"V 3d": 52, "Fe 3d": 41, "P 3p": 3, "the rest": 5}, "states_at_the_fermi_level_per_eV_per_atom_of_its_element": {"V 3d": 0.49, "Fe 3d": 0.38, "P 3p": 0.025}}, "ground_state": {"method": "r²SCAN", "program": "our DFT code", "energy_above_hull_meV_per_atom": 22, "magnetic_order": "antiferromagnetic"}, "notes_on_the_results": {"notes": ["Within 1.5 eV of the Fermi level the density of states, per eV and atom and averaged over about 0.1 eV, is highest (1.39) at the upper end of that range. Within 1.5 eV of the Fermi level it is lowest (0.28) at +0.05 eV.", "The remaining notes are on the crystal's structure and ground state.", "The crystal lies 22 meV per atom above another structure of this formula, one from the Materials Project in space group Pnma."]}, "run_times": {"this_property": ["Our DFT code, r²SCAN single point with density of states (18 atoms, 240 k-points, 1,463-point k-mesh for the density of states, spin-polarised): 10 min on 16 vCPUs (Intel Xeon)."]}}